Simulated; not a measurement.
{"formula": "KLaZnS3", "space_group": "Pnma", "property": "electric field gradients and quadrupole couplings", "method": {"name": "r²SCAN", "program": "dft", "known_error": "In our tests on 74 crystals, 83 quadrupole couplings of various elements lay typically 10% from the measured ones, and within 25% four times in five, though small ones can be far off."}, "notes": ["The gradients are for atoms at rest. Vzz is the tensor's principal value of largest size. A coupling is the size of eQVzz/h, for the isotope's tabulated quadrupole moment Q (Stone, IAEA, INDC(NDS)-0833, 2021). A site's number counts its element's sites in the structure's order.", "The remaining notes are on the crystal's structure and ground state.", "The gap in r²SCAN is typically 20 to 30% too narrow, by our tests."], "caution": "Some of these results are doubtful; see the notes after them.", "values": {"sites": {"K": {"Vzz_1e21_V_per_m2": 0.52, "asymmetry": 0.16, "isotope": "39K", "quadrupole_coupling_size_MHz": 0.757, "highest_NQR_line_MHz": 0.38}, "La": {"Vzz_1e21_V_per_m2": 6.91, "asymmetry": 0.79, "Vzz_axis": "towards a neighbouring S", "isotope": "139La", "quadrupole_coupling_size_MHz": 34.4, "highest_NQR_line_MHz": 6.88}, "Zn": {"Vzz_1e21_V_per_m2": -3.49, "asymmetry": 0.98, "isotope": "67Zn", "quadrupole_coupling_size_MHz": 10.3, "highest_NQR_line_MHz": 2.74}, "S1": {"Vzz_1e21_V_per_m2": 5.15, "asymmetry": 0.09, "isotope": "33S", "quadrupole_coupling_size_MHz": 8.64, "highest_NQR_line_MHz": 4.32}, "S2": {"Vzz_1e21_V_per_m2": 7.82, "asymmetry": 0.18, "isotope": "33S", "quadrupole_coupling_size_MHz": 13.1, "highest_NQR_line_MHz": 6.59}, "S3": {"Vzz_1e21_V_per_m2": 4.79, "asymmetry": 0.46, "isotope": "33S", "quadrupole_coupling_size_MHz": 8.04, "highest_NQR_line_MHz": 4.16}}}, "structure": {"cell": {"a": 11.416, "b": 4.207, "c": 12.152}, "sites": [["K", "4c", 0.1655, 0.25, 0.0076], ["La", "4c", 0.0199, 0.25, 0.6733], ["Zn", "4c", 0.2465, 0.25, 0.2955], ["S", "4c", 0.1127, 0.25, 0.4403], ["S", "4c", 0.2855, 0.25, 0.7026], ["S", "4c", 0.4435, 0.25, 0.333]], "relaxed_in": "r²SCAN", "starting_structure": "a calculated one from the Open Quantum Materials Database"}, "ground_state": {"method": "r²SCAN", "program": "dft", "energy_above_hull_meV_per_atom": 16, "magnetic_order": "none"}, "notes_on_the_results": {"notes": ["Where the asymmetry is near 1, Vzz's sign and axis say little."]}, "run_times": {"this_property": ["r²SCAN single point with electric field gradients (24 atoms, 84 k-points): 26 s on 16 vCPUs (Intel Xeon)."]}}